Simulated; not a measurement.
{"formula": "AgAlSiSe4", "space_group": "I-4", "property": "Seebeck coefficient against doping and temperature", "of": {"carriers": "holes"}, "method": {"name": "Boltzmann equation at a constant relaxation time, on r²SCAN's bands with spin–orbit coupling and without rVV10", "program": "The DFT code and BoltzTraP2 26.3.1", "known_error": "In our only tests with gaps over 1 eV in r²SCAN, on three oxides and TiCoSb, whose gaps reach 2.2 eV, it fell short of all 14 measured coefficients, typically by a third."}, "notes": ["BoltzTraP2 interpolated the bands from 262 k-points that symmetry leaves distinct, and misses further points near the edges by about 1 meV.", "Each mass is that of one parabolic band with as many holes and the same conductivity or Seebeck coefficient.", "The values without an axis are for grains of all orientations side by side.", "While one sign of carrier conducts, the coefficient depends on how the relaxation time changes with energy, and not on its length. The second set of values has scattering in proportion to the density of states, which in doped crystals missed measurements by more, nearly always falling short, and sometimes had the wrong sign.", "The highest power factor is sought among the dopings of 10¹⁷ to 10²¹ per cm³ that give the coefficient the carriers' own sign, and leave the Fermi level within 0.5 eV of the gap.", "Doping only moves the Fermi level in the static crystal's bands, which is crude at 10²¹ per cm³. Phonon drag and polarons are left out, and whether the crystal can be so doped or so heated isn't calculated.", "The remaining notes are on the crystal's structure and ground state.", "r²SCAN+rVV10 puts Cu's and Ag's filled d levels too high, so such a compound's gap is typically 0.6 to 1.1 eV too narrow, and can close."], "values": {"net_doping_per_cm3": [1e+18, 1e+19, 1e+20, 1e+21], "seebeck_coefficient_microvolt_per_K": {"300 K": [620, 423, 236, 89], "600 K": [722, 524, 328, 146], "900 K": [767, 569, 372, 179]}, "seebeck_coefficient_with_scattering_by_density_of_states_microvolt_per_K": {"300 K": [527, 331, 154, 36], "600 K": [643, 446, 252, 89], "900 K": [707, 508, 312, 132]}, "seebeck_coefficient_by_axis_microvolt_per_K": {"a": {"300 K": [622, 425, 238, 88], "600 K": [720, 522, 326, 143], "900 K": [765, 567, 369, 177]}, "c": {"300 K": [612, 416, 230, 96], "600 K": [727, 529, 334, 157], "900 K": [775, 577, 379, 188]}}, "conductivity_over_relaxation_time_1e18_per_ohm_m_s": {"300 K": [0.025, 0.25, 2.4, 20], "600 K": [0.019, 0.19, 1.9, 16], "900 K": [0.015, 0.15, 1.5, 14]}, "conductivity_over_relaxation_time_by_axis_1e18_per_ohm_m_s": {"a": {"300 K": [0.029, 0.29, 2.8, 24], "600 K": [0.023, 0.23, 2.2, 19], "900 K": [0.018, 0.18, 1.8, 16]}, "c": {"300 K": [0.016, 0.16, 1.5, 12], "600 K": [0.013, 0.13, 1.2, 11], "900 K": [0.01, 0.1, 1.0, 9.4]}}, "fermi_level_below_the_valence_band_top_eV": {"300 K": [-0.11, -0.05, 0.01, 0.12], "600 K": [-0.3, -0.18, -0.06, 0.09], "900 K": [-0.51, -0.34, -0.15, 0.05]}, "conductivity_mass_in_electron_masses": {"300 K": [1.1, 1.1, 1.2, 1.4], "600 K": [1.4, 1.5, 1.5, 1.7], "900 K": [1.8, 1.8, 1.8, 2.1]}, "seebeck_mass_in_electron_masses": {"300 K": [2.7, 2.7, 2.8, 3.2], "600 K": [2.9, 2.9, 2.9, 2.9], "900 K": [2.8, 2.8, 2.8, 2.7]}, "highest_power_factor_over_relaxation_time_1e10_W_per_m_K2_s": {"300 K": 18, "600 K": 36, "900 K": 44}, "doping_at_that_power_factor_per_cm3": {"300 K": 5e+20, "600 K": 7e+20, "900 K": 1e+21}, "seebeck_coefficient_at_that_power_factor_microvolt_per_K": {"300 K": 132, "600 K": 168, "900 K": 182}, "gap_of_these_bands_eV": 2.39}, "structure": {"cell": {"a": 5.766, "c": 10.184}, "sites": [["Ag", "2a", 0, 0, 0], ["Al", "2c", 0, 0.5, 0.25], ["Si", "2b", 0, 0, 0.5], ["Se", "8g", 0.2166, 0.2304, 0.6354]], "relaxed_in": "r²SCAN+rVV10", "starting_structure": "a guess, made by putting other elements into a structure that a learned potential had relaxed, and scaling its cell"}, "ground_state": {"method": "r²SCAN+rVV10", "program": "dft", "energy_above_hull_meV_per_atom": 0, "magnetic_order": "none"}, "notes_on_the_results": {"notes": ["The bands have a gap of 2.39 eV, against a gap of 2.40 eV without spin–orbit coupling.", "Within 0.3 eV of their top, the valence bands have maxima at a point near k = (0.03, 0.64, 0) (4 valleys, in one spin–orbit branch) and at a point near k = (0.04, 0.64, 0.01) (4 valleys, in one spin–orbit branch, 0.02 eV lower). Here k is in the reciprocal axes of the conventional cell. Valleys with a barrier of under 15 meV between them count as one. Where the coupling parts the spins, a valley that is named for a point may lie beside it."]}, "run_times": {"this_property": ["r²SCAN single point, 2 runs (7 atoms): 13 s (245 k-points) and 14 s (4×4×4 k-mesh) on 4 vCPUs (AMD EPYC).", "r²SCAN single point with band energies, 2 runs (7 atoms, 4×4×4 k-mesh): 12 s (bands at 19 k-points) and 20 s (bands at 63 k-points) on 4 vCPUs (AMD EPYC).", "r²SCAN+SOC single point with band energies, 3 runs (7 atoms, 4×4×4 k-mesh): from 14 s (bands at 37 k-points) to 34 s (bands at 226 k-points) on 16 vCPUs (AMD EPYC), summing to 65 s.", "BoltzTraP2, band interpolation and Boltzmann transport (7 atoms, 14 bands, 262 irreducible k-points): 9 s on 4 vCPUs (AMD EPYC).", "BoltzTraP2, band interpolation and search for valleys (7 atoms, 14 bands, 262 irreducible k-points): 4 s on 4 vCPUs (AMD EPYC).", "Together these used 22 vCPU-minutes."]}}